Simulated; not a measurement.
{"formula": "K2GeAs2", "space_group": "Ibam", "property": "doping limits", "method": {"name": "r²SCAN+rVV10 supercells of the charged native defects, at one k-point, corrected for their size, and set against HSE06's band edges", "program": "VASP 6.6.1, with our DFT code for the band edges and the permittivity, and pydefect 0.10.1 for the correction", "known_error": "Where two crystals' limits differed by 0.75 eV or more, the one with the lower value had reached the higher measured carrier density in 26 of 26 p-type pairs, mostly against three oxides, and 36 of 47 n-type ones, and in wide gaps the limits can be too hopeful by 0.7 eV or more."}, "notes": ["The limits are from vacancies of K, Ge and As; interstitial K, Ge and As; the antisites As on K, As on Ge, K on As, Ge on K and Ge on As. Net charges are in brackets, with any spin. With its electrons paired, each is taken at its usual charges, or, if it has none, at growing charges of both signs, up to one that is too great for it, and beyond 4 only as far as its ions' full charges lead. Unpaired electrons are tried where one of those states has a level for them. A listed state needn't be the defect's stable one anywhere in the gap, and at a high charge may include carriers that the host traps beside it. The supercell has 50 atoms, and its images lie 12.3 Å apart. There, at one mean-value k-point, away from Γ, VASP relaxed 62 defect structures with PBEsol, and then, with r²SCAN+rVV10, each defect's best at each charge that it held. A relaxation stops, often at its first step in the second functional, once it is predicted to gain under 4 meV more in the first or 8 meV in the second, and that gain is counted. One that runs out of steps may have up to 50 meV left. The size correction (after Kumagai and Oba) uses a static permittivity of 7.2 to 16.5 by axis.", "A limit is the Fermi level at which the first of these native defects costs nothing, and says nothing of whether a dopant dissolves or is shallow."], "caution": "The crystal's structure or ground state is in some doubt; see the notes after the results.", "structure": {"cell": {"a": 6.957, "b": 13.291, "c": 6.528}, "sites": [["K", "8j", 0.1662, 0.3575, 0], ["Ge", "4a", 0, 0, 0.25], ["As", "8j", 0.1736, 0.1039, 0]], "relaxed_in": "r²SCAN+rVV10", "starting_structure": "a measured one from the Crystallography Open Database"}, "values": {"host_band_gap_eV": 1.57, "p_type_limit_above_valence_band_eV": -0.46, "n_type_limit_below_conduction_band_eV": -0.4, "growth_for_these_limits": "the best for each doping"}, "ground_state": {"method": "r²SCAN+rVV10", "program": "our DFT code", "energy_above_hull_meV_per_atom": 0, "magnetic_order": "none"}, "notes_on_the_results": {"notes": ["Aligned by the mean electrostatic potential, HSE06's valence-band top lies 0.23 eV below r²SCAN+rVV10's, and its conduction-band bottom 0.26 eV above r²SCAN+rVV10's, whose gap is 1.09 eV with the supercell's settings. The chemical potentials are bounded by the crystal's competing phases, calculated in our DFT code with r²SCAN+rVV10 at 0 K. Any lower form of its own formula is ignored.", "p-type limit: −0.46 eV, counted from the valence-band top into the gap, and so inside the band. Only with the Fermi level there would As on Ge (+), interstitial Ge (2+) and interstitial K (+) cost nothing. This is in the growth that favours p-type doping most, with chemical potentials, counted from the elements at 0 K, of −0.78 eV for K, −0.20 eV for Ge and −0.41 eV for As.", "In that growth, with the Fermi level at the valence-band top, the formation energies, in the order in which the donors would pin it, are 0.46 eV for As on Ge (+), 0.91 eV for interstitial Ge (2+), 0.46 eV for interstitial K (+), 1.59 eV for interstitial Ge (3+, spin 1/2), 1.07 eV for the As vacancy (2+, spin 1/2), 1.64 eV for the As vacancy (3+), 2.50 eV for interstitial Ge (4+), 1.91 eV for interstitial As (3+), 1.32 eV for K on As (2+), 1.43 eV for interstitial As (2+, spin 1/2), 2.21 eV for K on As (3+, spin 1/2), 3.20 eV for K on As (4+), 0.92 eV for the As vacancy (+), 1.08 eV for interstitial As (+), 1.24 eV for interstitial Ge (+, spin 1/2), 1.58 eV for K on As (+, spin 1/2) and 1.75 eV for Ge on K (+). Where a defect costs more at a greater charge, by these energies it never takes that charge with the Fermi level in the gap. As on Ge (+) has 4 As at 2.43 Å, where Ge had 4 As at 2.46 Å.", "n-type limit: −0.40 eV, counted from the conduction-band bottom into the gap, and so inside the band. Only with the Fermi level there would Ge on As (−) and the K vacancy (−) cost nothing. This is in the growth that favours n-type doping most, with chemical potentials, counted from the elements at 0 K, of −0.64 eV for K, −0.20 eV for Ge and −0.55 eV for As, in equilibrium with solid KAs from the Materials Project.", "In that growth, with the Fermi level at the conduction-band bottom, the formation energies, in the order in which the acceptors would pin it, are 0.40 eV for Ge on As (−), 0.40 eV for the K vacancy (−), 1.62 eV for the Ge vacancy (4−), 1.30 eV for the Ge vacancy (3−, spin 1/2), 0.56 eV for the As vacancy (−), 1.17 eV for As on K (2−), 0.65 eV for interstitial As (−) and 1.46 eV for As on K (−, spin 1/2). Where a defect costs more at a greater charge, by these energies it never takes that charge with the Fermi level in the gap. Ge on As (−) has 2 Ge at 2.47 Å and 5 K at 3.31 to 3.54 Å, where As had 2 Ge at 2.46 Å and 5 K at 3.37 to 3.49 Å.", "As on K (2+), As on K (+), Ge on K (3+) and Ge on K (2+) are left out, since each doesn't hold that charge here, and takes electrons from the valence band or from distant atoms. The As vacancy (3−), the As vacancy (2−), interstitial As (3−), interstitial As (2−), As on K (4−), As on K (3−), K on As (2−) and K on As (−) are left out, since each doesn't hold that charge here, and gives electrons to the conduction band or to distant atoms. Whether a defect holds a charge was tested only in PBEsol or r²SCAN, so a state that is left out might be held with the Fermi level between r²SCAN's band edge and HSE06's. Both limits lie beyond r²SCAN's own band edges, so such a state could pin the Fermi level sooner. A hole or an electron in a wide orbital that is made of a band's own states is taken to move with that band's edge from r²SCAN to HSE06. The formation energies above include that change, which is 0.45 eV for interstitial As (3+), 0.23 eV for interstitial As (2+, spin 1/2), 0.45 eV for interstitial Ge (4+), 0.23 eV for interstitial Ge (3+, spin 1/2) and 0.23 eV for K on As (3+, spin 1/2).", "The remaining notes are on the crystal's structure and ground state.", "At its size, the gap in r²SCAN+rVV10 is typically 20 to 40% too narrow, by our tests, and can be under half the real one."]}, "run_times": {"this_property": ["Our DFT code, r²SCAN single point, 2 runs (10 atoms): 6 s (32 k-points) and 16 s (128 k-points) on 4 vCPUs (AMD EPYC).", "Our DFT code, r²SCAN single point with band energies, 3 runs (10 atoms, 32 k-points): from 12 s (bands at 17 k-points) to 22 s (bands at 61 k-points) on 4 vCPUs (AMD EPYC), summing to 46 s.", "Our DFT code, HSE06 single point with band energies (10 atoms, 48 k-points, bands at 2 k-points): 22 min on 16 vCPUs (Intel Xeon).", "Our DFT code, r²SCAN single point with band energies (10 atoms, 75 k-points, bands at 4 k-points): 14 s on 4 vCPUs (Intel Xeon).", "Our DFT code, r²SCAN DFPT Γ-point phonons, permittivity and Born charges with their ground state (10 atoms, 75 k-points, further k-points of its own for the field's response): 53 s on 16 vCPUs (Intel Xeon).", "pydefect, finite-size charge corrections, 87 runs: 2 to 3 s each on 4 vCPUs, summing to 3.1 min.", "Its runs, timed or not, include those on the perfect crystal, and any on an element, but not those behind its hull of competing phases."]}}